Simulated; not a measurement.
{"formula": "Cu3MgCr4O12", "space_group": "Im-3", "property": "magnetic ground state among collinear orders", "method": {"name": "r²SCAN+U (U = 3 eV on Cu and 1 eV on Cr)", "program": "dft", "known_error": "On oxides and halides with a U in our tests, it told rightly whether a magnet has a net moment or is an antiferromagnet in 158 of 184, missed measured ordered moments by 0.3 μB on average, and gave an order to 10 of 11 that really have none. Its competing phases and elements may have used any of our builds. Put on one zero, their energies agreed within 0.13 meV per atom in nine of ten, but about one magnetic run in fifty ended in another state."}, "notes": ["The moments are spins alone, and a site's is that within a sphere whose radius is about 0.4 of its atom's shortest bond."], "caution": "Some of these results are doubtful; see the notes after them.", "structure": {"cell": {"a": 7.202}, "sites": [["Cu", "6b", 0, 0.5, 0.5], ["Mg", "2a", 0, 0, 0], ["Cr", "8c", 0.25, 0.25, 0.25], ["O", "24g", 0, 0.1727, 0.3059]], "relaxed_in": "r²SCAN+U (U = 3 eV on Cu and 1 eV on Cr)", "starting_structure": "a calculated one from the Alexandria database"}, "values": {"magnetic_order": "antiferromagnetic", "kind_of_order_is_decided_in_this_method": true, "net_moment_μB_per_formula_unit": 0.0, "site_moments_μB": {"Cr": [2.06, -2.06]}, "list_of_orders": [{"order": "the ground state's order (spins opposed in all of the Cr–Cr pairs at 3.61 Å and none at 5.11 Å)", "energy_meV_per_magnetic_atom": -57}, {"order": "spins opposed in 2/3 of the Cr–Cr pairs at 3.61 Å and 2/3 at 5.11 Å", "energy_meV_per_magnetic_atom": -46}, {"order": "spins opposed in half of the Cr–Cr pairs at 3.61 Å and half at 5.11 Å", "energy_meV_per_magnetic_atom": -32}, {"order": "spins opposed in 1/3 of the Cr–Cr pairs at 3.61 Å and 2/3 at 5.11 Å", "energy_meV_per_magnetic_atom": -32}, {"order": "parallel spins", "energy_meV_per_magnetic_atom": 0}]}, "ground_state": {"method": "r²SCAN+U", "program": "dft", "energy_above_hull_meV_per_atom": 109}, "notes_on_the_results": {"notes": ["By their coarse meshes of k-points, the list's energies can be several meV off.", "Spins are opposed in all of the Cr–Cr pairs at 3.60 Å and in none at 5.09 Å. The spins form alternating (111) layers, 2.1 Å apart.", "This is the lowest state found from 15 collinear starts. The list's distances and energies, per Cr, are from rougher runs with fewer k-points, on the structure relaxed from parallel spins. With the two compared states relaxed and with the full k-points, this state lies 61 meV per Cr below parallel spins. The list leaves out further states, from −17.7 up.", "The electrons with a U may settle in several states, and this is the lowest that a search found in this cell.", "The ground state's Fermi level lies about 0.2 eV below a gap of about 0.5 eV, with 2 holes between them for every 40 atoms.", "The crystal comes out as a metal with its U, which suits insulators: a U favours moments, and an order of charges or orbitals that would open a gap can be missed."]}}